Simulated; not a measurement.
{"formula": "NaCu4As2", "space_group": "R-3m", "property": "orbital make-up of the electronic states", "method": {"name": "r²SCAN, with Löwdin's projections of the states", "program": "our DFT code", "known_error": "In our tests on 61 crystals, our DFT code and VASP agreed within 0.05 eV on a centre and 1 point on a share nine times in ten, but another choice of orbitals often changes a share by 10 to 60% of itself, and typically moves a centre by 0.1 eV, or by 0.3 for an early metal's d and 0.7 for a metal's p."}, "notes": ["Our DFT code projects the states on free atoms' orbitals, made orthogonal by Löwdin's method, and our own script averages over energy, so counts and shares are approximate.", "A shell's centre is the mean energy of the middle 80% of its filled states, over all its element's atoms, and its marks are the means around their 10% and 90% points. Its count includes its share of the bonds, so a formally empty shell has one too.", "Energies are from the Fermi level, and states are counted down to −12 eV, or −17 for As 4s and As 4p. A shell may have gaps between its marks, so its centre is a mean and needn't be a level. Weight in a distant band can pull a mark far out, and the centre too.", "Densities of states are of both spins, and are converged to about 5%, except beside narrow peaks and in dips. Those at the Fermi level are averaged over about 0.1 eV, so beside a steep edge they take in its tail.", "The rest of the states lies in shells that aren't named, such as most elements' outer s, or in no orbital, as between the atoms. Most metals' empty p shells aren't projected on, so their neighbours' counts and shares take in part of that weight."], "structure": {"cell": {"a": 4.063, "c": 23.777}, "sites": [["Na", "3a", 0, 0, 0], ["Cu", "6c", 0, 0, 0.1443], ["Cu", "6c", 0, 0, 0.4417], ["As", "6c", 0, 0, 0.2484]], "relaxed_in": "r²SCAN", "starting_structure": "a calculated one from the Open Quantum Materials Database"}, "values": {"filled_shells": {"Cu 3d": {"electrons_per_atom": 9.8, "centre_eV": -3.05, "lower_mark_eV": -4.5, "upper_mark_eV": -1.8}, "As 4s": {"electrons_per_atom": 1.7, "centre_eV": -11.26, "lower_mark_eV": -12.3, "upper_mark_eV": -4.8}, "As 4p": {"electrons_per_atom": 4.2, "centre_eV": -3.42, "lower_mark_eV": -6.1, "upper_mark_eV": -0.6}}, "states_at_the_fermi_level_per_eV_per_atom": 0.28, "mean_states_per_eV_per_atom_in_ranges_from_the_fermi_level": {"−1.5 to 0 eV": 0.51, "−0.3 to 0 eV": 0.33, "0 to 0.3 eV": 0.21, "0 to 1.5 eV": 0.15}, "shares_at_the_fermi_level_percent": {"As 4p": 55, "Cu 3d": 35, "As 4s": 2, "the rest": 8}, "states_at_the_fermi_level_per_eV_per_atom_of_its_element": {"Cu 3d": 0.17, "As 4s": 0.018, "As 4p": 0.53}}, "ground_state": {"method": "r²SCAN", "program": "our DFT code", "energy_above_hull_meV_per_atom": 2, "magnetic_order": "none"}, "notes_on_the_results": {"notes": ["Within 1.5 eV of the Fermi level the density of states, per eV and atom and averaged over about 0.1 eV, is highest (0.76) at −0.95 eV. Within 1.5 eV of the Fermi level it is lowest (0.12) at +1.25 eV."]}, "run_times": {"this_property": ["Our DFT code, r²SCAN single point with density of states (7 atoms, 10×10×10 k-mesh, 19×19×19 k-mesh for the density of states): 23 s on 16 vCPUs (AMD EPYC)."]}}